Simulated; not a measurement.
{"formula": "Y2Cr4Ga3C3", "space_group": "C2/c", "property": "altermagnetism and spin splitting", "method": {"name": "r²SCAN", "program": "dft", "known_error": "Its classing of a given order agreed with a second analysis for all 137 antiferromagnets in our tests, so it is as sure as the calculated order and structure."}, "notes": ["The remaining notes are on the crystal's structure and ground state.", "r²SCAN can give a metal moments that are too large, or that the real one lacks, and can choose the wrong order."], "values": {"is_altermagnet": false, "largest_spin_moment_within_a_sphere_μB": 1.59, "best_other_order_less_best_altermagnet_meV_per_magnetic_atom": -26}, "structure": {"cell": {"a": 9.259, "b": 5.351, "c": 13.498, "beta": 103.08}, "sites": [["Y", "8f", 0.0401, 0.0792, 0.8818], ["Cr", "8f", 0.1078, 0.4052, 0.0739], ["Cr", "8f", 0.2314, 0.4226, 0.4263], ["Ga", "4e", 0, 0.4293, 0.25], ["Ga", "8f", 0.2457, 0.1629, 0.2509], ["C", "4c", 0.25, 0.25, 0], ["C", "8f", 0.0897, 0.2694, 0.4999]], "relaxed_in": "r²SCAN", "starting_structure": "a calculated one from the Open Quantum Materials Database"}, "ground_state": {"method": "r²SCAN", "program": "dft", "energy_above_hull_meV_per_atom": 0, "magnetic_order": "antiferromagnetic"}, "notes_on_the_results": {"notes": ["In the calculated order, spins are opposed in all of the Cr1–Cr2 pairs at 2.68 Å and in all of the Cr2–Cr2 pairs at 2.68 Å. An element's sites are numbered as they come in the structure. The real crystal's pattern can be another.", "It isn't an altermagnet, since an inversion takes one spin's atoms to the other's, which makes the two spins' bands the same at every k-point. Of the orders that were searched, the best altermagnet lies 26 meV per Cr higher. That compares the best order of each sort on the structure and k-points of the search's rougher runs, and so leaves out what each gains by relaxing."]}}